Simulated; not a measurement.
{"formula": "LaCe2O4I", "space_group": "P4/mmm", "property": "Bader charges", "method": {"name": "r²SCAN+U (U = 1 eV on Ce), with Bader's analysis of the density", "program": "our DFT code", "known_error": "In our tests on over 100 crystals, our DFT code's and VASP's mean charges of an element differed by 0.01 e in the median, and by about 0.3 e at most, in perchlorates, where our DFT code's match a calculation with all the electrons."}, "notes": ["A Bader charge is not an oxidation state: in a salt it's usually smaller, and in an alloy it also counts how the atoms share the space.", "Our own script averages the atoms' charges, and gives any maximum of the density on a bond between two like atoms of a non-metal or metalloid to those atoms.", "The values leave out spin–orbit coupling.", "The remaining notes are on the crystal's structure and ground state.", "In our tests on UO₂, CeO₂ and CeF₃, the gap in r²SCAN+U was about 1 to 3 eV too narrow (against the measured gaps in Chen and Kaltsoyannis, J. Phys. Chem. C 126, 11426, 2022; Lukens et al., Chemical Science, 2023; and Itoh et al., Journal of Luminescence, 2009).", "r²SCAN+U can choose the wrong magnetic order, or give one to a crystal that really has none."], "caution": "The crystal's structure or ground state is in some doubt; see the notes after the results.", "values": {"mean_charges_e": {"La": 2.16, "Ce": 2.01, "O": -1.35, "I": -0.79}, "mean_basin_volumes_Å3": {"La": 18.1, "Ce": 20.9, "O": 14.8, "I": 47.0}}, "structure": {"cell": {"a": 4.121, "c": 9.766}, "sites": [["La", "1a", 0, 0, 0], ["Ce", "2h", 0.5, 0.5, 0.2526], ["O", "4i", 0, 0.5, 0.1516], ["I", "1b", 0, 0, 0.5]], "relaxed_in": "r²SCAN+U (U = 1 eV on Ce)", "starting_structure": "a calculated one from the Alexandria database"}, "ground_state": {"method": "r²SCAN+U", "program": "our DFT code", "energy_above_hull_meV_per_atom": 27, "magnetic_order": "ferromagnetic", "kind_of_order_is_decided_in_this_method": false}, "notes_on_the_results": {"notes": ["The remaining notes are on the crystal's structure and ground state.", "The magnetic order is undecided, since the lowest states are too close to rank with confidence."]}, "run_times": {"this_property": ["Our DFT code, r²SCAN+U single point with Bader charges (8 atoms, 256 k-points, spin-polarised): 1.9 min on 4 vCPUs (Intel Xeon)."]}}